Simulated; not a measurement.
{"formula": "Li2MgSiO4", "space_group": "P2_1/c", "property": "relaxed structure and formation energy", "method": {"name": "r²SCAN", "program": "dft", "known_error": "On oxides and halides in our tests, it missed measured formation enthalpies by 0.07 eV per atom and volumes by 1% on average. Its competing phases and elements may have used any of our builds. Put on one zero, their energies agreed within 0.13 meV per atom in nine of ten, but about one magnetic run in fifty ended in another state."}, "notes": ["A learned potential took the relaxation's first steps, and DFT finished it. No distortion of lower symmetry was looked for, except any that an order of spins or orbitals brings, so the crystal may be unstable against one.", "The hull is built from a list of measured and predicted phases of these elements, in the same method. Most of those were relaxed by a learned potential and then loosely by DFT, which in a few left the potential's cell as it was.", "A label such as Li1 counts that element's sites, in the structure's order.", "The formation energy is relative to bcc Li, hcp Mg, diamond Si and O₂ molecules.", "The gap in r²SCAN is typically 20 to 30% too narrow, by our tests."], "values": {"formation_energy_eV_per_atom": -2.814, "energy_above_hull_meV_per_atom": 0, "cohesive_energy_eV_per_atom": 5.43, "band_gap_eV": 5.58, "gap_is_direct": true, "least_direct_gap_eV": 5.58, "density_g_per_cm3": 2.59, "volume_Å3_per_atom": 10.42, "magnetic_order": "none", "dimensions_of_bonding": 3, "is_polar": false, "nearest_neighbours_Å": {"Si–O": 1.63, "Li–O": 1.92, "Mg–O": 1.94}, "neighbours": {"Li1": "4 O at 1.92 to 2.07 Å [LiO₄, with angles of 90 to 126°]", "Li2": "4 O at 1.92 to 2.00 Å [LiO₄ tetrahedron, angles 98 to 116°]", "Mg": "4 O (2 at 1.94, 1 at 1.95 and 1 at 1.98 Å) [MgO₄ tetrahedron, angles 96 to 117°]", "Si": "4 O (1 at 1.63 and 3 at 1.64 Å) [SiO₄ tetrahedron]", "O1, O2, O3 and O4": "1 Si at 1.63 to 1.64 Å, 2 Li at 1.92 to 2.07 Å and 1 Mg at 1.94 to 1.98 Å"}, "shortest_distances_of_other_pairs_Å": {"Li–Li": 2.64, "Li–Mg": 2.75, "Li–Si": 2.96, "Mg–Si": 3.05}, "lowest_mixture_of_other_formulas": [{"formula": "Li2SiO3", "space_group": "Cmc2_1", "share_of_atoms": 0.75, "formation_energy_eV_per_atom": -2.734, "structure_is_from": "the Materials Project"}, {"formula": "MgO", "space_group": "Fm-3m", "share_of_atoms": 0.25, "formation_energy_eV_per_atom": -2.973, "structure_is_from": "the Materials Project"}], "energy_above_that_mixture_meV_per_atom": -20}, "measured": ["Measured at an unlisted temperature: a = 4.995 Å, b = 10.692 Å, c = 8.008 Å and β = 128.12° (Jousseaume et al., Journal of Materials Chemistry 12, 1525, 2002; COD 7222190). The relaxed volume is 0.9% smaller. In the measured cell, the relaxed fractional coordinates put every atom within 0.07 Å of its measured place.", "Measured: volume 10.51 Å³/atom (diffraction)."], "structure": {"cell": {"a": 4.982, "b": 10.675, "c": 7.974, "beta": 128.15}, "sites": [["Li", "4e", 0.0343, 0.0742, 0.2373], ["Li", "4e", 0.1884, 0.1621, 0.9969], ["Mg", "4e", 0.3089, 0.6652, 0.0005], ["Si", "4e", 0.4357, 0.0866, 0.749], ["O", "4e", 0.1054, 0.0902, 0.7473], ["O", "4e", 0.2455, 0.6605, 0.5391], ["O", "4e", 0.329, 0.1593, 0.5336], ["O", "4e", 0.4566, 0.0579, 0.2489]], "relaxed_in": "r²SCAN", "before_relaxation": {"source": "a measured one from the Crystallography Open Database", "space_group": "P2_1/c", "cell": {"a": 4.995, "b": 10.692, "c": 8.008, "beta": 128.12}, "sites": [["Li", "4e", 0.0215, 0.074, 0.237], ["Li", "4e", 0.1878, 0.1595, 0.995], ["Mg", "4e", 0.3108, 0.6645, 0.0033], ["Si", "4e", 0.4349, 0.0869, 0.7483], ["O", "4e", 0.103, 0.0913, 0.7459], ["O", "4e", 0.2478, 0.6603, 0.5401], ["O", "4e", 0.33, 0.1589, 0.5334], ["O", "4e", 0.4598, 0.0578, 0.2485]]}}, "notes_on_the_results": {"notes": ["Through its 4 O, Li1 shares edges with 1 Li and 1 Mg, and corners with 2 Li (Li–O–Li 99 to 108°), 2 Mg and 4 Si. Through its 4 O, Li2 shares an edge with 1 Li, and corners with 2 Li (Li–O–Li 99 to 108°), 4 Mg and 4 Si. Through its 4 O, Mg shares an edge with 1 Li, and corners with 6 Li and 4 Si. Through its 4 O, Si shares corners with 8 Li and 4 Mg.", "Another structure of this formula, one from the Materials Project in space group Pna2_1, lies 1 meV per atom above the crystal, which counts as a tie, and has nearly the same volume.", "The relaxed crystal is itself among the listed phases, one from the Materials Project, and the Materials Project or the COD lists a sample in its space group.", "No moments survive from a start with parallel spins.", "The band gap is direct, at Γ."]}, "run_times": {"relaxation_and_ground_state": ["The learned potential PET-MAD, first guess at the structure, which DFT may not use (32 atoms): 15 s on 4 vCPUs (AMD EPYC).", "r²SCAN single point, 2 runs (32 atoms): 10 s (120 k-points) and 12 s (36 k-points, spin-polarised) on 16 vCPUs (AMD EPYC).", "r²SCAN relaxation (32 atoms, 36 k-points, 4 steps): 11 s on 16 vCPUs (AMD EPYC).", "r²SCAN single point with band energies, 2 runs (32 atoms, 36 k-points): 9 s (bands at 21 k-points) and 19 s (bands at 92 k-points) on 16 vCPUs (AMD EPYC).", "Together these used 17 vCPU-minutes."]}}